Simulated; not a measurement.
{"material": "amorphous Zn₄₆In₃₄Zr₂₀ oxide", "family": "amorphous oxide semiconductors", "design": {"base": "Zn", "second": "In", "second_percent": 34, "third": "Zr", "third_percent": 20, "fourth": null, "fourth_percent": 0}, "nominal_atomic_percent": {"In": 14.35, "O": 57.81, "Zn": 19.41, "Zr": 8.44}, "method": "One cell of this glass, which learned potentials quenched from the melt and DFT then relaxed. One cell's values scatter about the glass's. Springs kept the hot anions from pairing. So fast a quench leaves more disorder than a real glass has, and the composition may really crystallise or unmix. VASP then calculated the cells in r²SCAN+rVV10 at one k-point, without spin. A cell counts as relaxed if no force is over 0.15 eV/Å. A learned potential proposes how the ions follow a strain or a field, and directions in which it slides are pinned. That can leave one cell's modulus a fifth too high. The moduli are Voigt's averages, an upper bound. Neighbours are counted within 1.32 times the cation's usual distance to its three nearest anions, and their means are over the cations. The mean bond length averages each kind of bond's median. The formation energy is from the elements' crystals and molecules, whose runs had their own cutoff and k-meshes, with no correction. The electrons' responses are plain r²SCAN's. ε∞ is from our DFT code, by perturbation theory on a 3×3×3 mesh, with the cells as VASP had relaxed them. The ions' part of κ is VASP's, with Born charges from a finite field at one k-point. The spectrum is VASP's, of independent electrons on a 3×3×3 mesh, with the empty bands raised by HSE06's shift. Tauc's line is fitted where α is 30,000 to 200,000 per cm, and no gap is given where it ends well below the cells' lowest transitions. The index is at 633 nm, from our DFT code's ε∞, with that spectrum's dispersion.", "check_against_measurements": {"summary": "Against measurements on dense films and bulk glasses of oxides and oxynitrides, this method's mean error, and its root-mean-square error in a change, were: density 1% low and 5% (45 cases); Young's modulus 18% low and 21% (29 cases); index 1% high and 3% (34 cases); dielectric constant κ 3% low and 37% (76 cases); Tauc gap 13% low and 23% (31 cases, and 1 with no value). Over amorphous materials of all sorts, they were 1% high and 2% for 50 bond lengths, and 1% high and 13% for 53 coordination numbers. No formation energy or thermal conductivity was compared. Those cases had ε∞ from VASP's finite field at one k-point, so the index and κ with our DFT code's ε∞ haven't been compared with measurements.", "properties": {"density": {"bar": "met", "least_change_taken_as_resolved": "12%"}, "Young's modulus": {"bar": "missed, with an error in a change of 21% (23% among films), against a bar of 11% and 64% for predicting no change", "least_change_taken_as_resolved": "26%"}, "refractive index": {"bar": "missed, with an error in a change of 4.1% among films, against a bar of 3.5% and 19% for predicting no change", "least_change_taken_as_resolved": "7%"}, "dielectric constant κ": {"bar": "missed, with an error in a change of 37% (45% among films), against a bar of 15% and 90% for predicting no change", "least_change_taken_as_resolved": "57%"}, "mean bond length": {"bar": "missed, with an error in a change of 2.7% among films, against a bar of 2% and 22% for predicting no change", "least_change_taken_as_resolved": "4%"}, "mean coordination number": {"bar": "missed, with an error in a change of 13% (15% among films), against a bar of 10% and 69% for predicting no change", "least_change_taken_as_resolved": "17%"}}}, "atoms_in_the_cell": {"In": 14, "O": 56, "Zn": 19, "Zr": 8}, "density_g_per_cm3": 5.936, "youngs_modulus_gpa": 97.514, "mean_coordination": 5.098, "mean_bond_length_angstrom": 2.087, "formation_energy_ev_per_atom": -2.119, "static_dielectric_constant": 15.791, "refractive_index": 2.11, "bulk_modulus_gpa": 98.83, "shear_modulus_gpa": 36.507, "electronic_dielectric_constant": 4.271, "hse06_gap_between_levels_at_gamma_ev": 3.095, "failures": [], "structure_from_the_learned_potential": {"cubic_cell_side_angstrom": 10.814, "positions_angstrom": {"In": [[8.432, 6.762, 0.4], [3.225, 5.456, 7.696], [5.534, 4.115, 10.644], [1.438, 2.769, 6.729], [8.072, 4.781, 5.226], [7.814, 1.589, 10.113], [4.8, 10.188, 0.315], [0.763, 8.887, 7.422], [5.461, 6.816, 6.015], [6.281, 3.401, 7.474], [10.403, 1.574, 1.624], [6.597, 10.255, 7.388], [0.537, 0.151, 4.385], [7.779, 9.951, 2.06]], "O": [[1.11, 1.643, 3.024], [1.754, 6.001, 10.66], [0.858, 7.823, 1.733], [3.185, 1.763, 6.267], [1.639, 4.262, 8.349], [9.488, 8.35, 7.928], [6.87, 0.606, 3.46], [1.326, 2.011, 0.355], [7.187, 7.089, 9.575], [6.954, 5.38, 6.978], [5.14, 9.841, 8.759], [8.117, 0.076, 8.734], [4.464, 7.109, 7.986], [6.035, 3.052, 5.229], [9.821, 10.6, 2.797], [2.037, 1.713, 8.454], [3.601, 3.497, 0.42], [4.119, 0.881, 1.791], [8.815, 2.572, 0.891], [3.879, 8.359, 10.636], [3.859, 5.408, 5.725], [6.701, 0.412, 0.605], [7.075, 8.173, 6.702], [5.095, 6.022, 0.554], [0.006, 1.467, 5.905], [2.76, 9.732, 7.12], [8.602, 3.47, 3.775], [8.844, 8.766, 0.536], [8.257, 2.807, 6.542], [1.308, 6.573, 4.23], [2.271, 9.884, 3.946], [3.939, 6.015, 2.885], [7.235, 3.541, 9.584], [6.365, 5.819, 4.31], [10.749, 9.145, 5.422], [1.344, 6.842, 7.427], [10.793, 10.726, 8.165], [1.137, 4.333, 5.483], [4.898, 8.221, 4.496], [6.175, 3.493, 1.857], [5.72, 1.479, 8.022], [10.404, 10.776, 0.151], [7.394, 6.095, 2.001], [7.769, 8.678, 3.832], [4.621, 4.147, 8.646], [9.725, 2.321, 9.005], [1.4, 9.043, 9.544], [9.653, 5.137, 0.828], [3.28, 0.281, 9.927], [3.698, 3.13, 3.656], [9.594, 5.605, 8.954], [9.234, 6.506, 5.855], [8.279, 10.654, 6.059], [1.779, 4.406, 2.263], [5.109, 10.74, 5.8], [5.886, 8.888, 1.809]], "Zn": [[0.356, 6.114, 5.869], [0.554, 5.695, 1.476], [1.624, 8.214, 3.497], [7.674, 1.948, 4.688], [0.673, 5.865, 9.039], [8.137, 4.139, 2.025], [9.347, 3.939, 10.001], [5.473, 4.147, 3.635], [3.552, 9.522, 5.316], [3.474, 8.712, 8.672], [2.042, 7.915, 0.168], [3.246, 5.419, 1.061], [9.365, 9.593, 9.516], [6.042, 9.817, 4.277], [4.575, 1.826, 5.036], [10.543, 9.302, 1.45], [2.381, 3.196, 9.778], [5.922, 1.608, 2.066], [5.285, 7.2, 9.838]], "Zr": [[5.706, 7.009, 2.627], [2.547, 4.983, 4.138], [8.27, 6.707, 7.942], [3.855, 0.676, 7.908], [1.218, 0.351, 9.767], [2.74, 2.336, 1.981], [8.776, 8.697, 5.515], [9.382, 1.253, 7.326]]}}, "structure_relaxed_by_dft": {"cubic_cell_side_angstrom": 10.778, "positions_angstrom": {"In": [[8.425, 6.765, 0.448], [3.24, 5.442, 7.687], [5.58, 4.024, 10.633], [1.405, 2.758, 6.718], [8.106, 4.727, 5.224], [8.05, 1.459, 10.207], [4.738, 10.098, 0.265], [0.756, 8.87, 7.439], [5.484, 6.752, 5.967], [6.298, 3.372, 7.514], [10.357, 1.698, 1.784], [6.58, 10.256, 7.407], [0.612, 0.173, 4.427], [7.73, 9.909, 2.054]], "O": [[1.176, 1.66, 3.064], [1.796, 6.015, 10.579], [0.83, 7.87, 1.687], [2.942, 1.468, 6.125], [1.635, 4.285, 8.305], [9.428, 8.367, 7.782], [6.792, 0.555, 3.439], [1.297, 2.087, 0.392], [7.222, 7.078, 9.563], [6.949, 5.362, 6.951], [5.161, 9.836, 8.84], [8.178, 0.054, 8.677], [4.569, 7.025, 7.943], [6.007, 2.923, 5.268], [9.813, 10.609, 2.833], [2.146, 1.823, 8.476], [3.617, 3.529, 0.434], [4.079, 0.859, 1.657], [8.837, 2.693, 0.933], [3.78, 8.238, 10.516], [3.852, 5.372, 5.71], [6.694, 0.396, 0.595], [7.047, 8.182, 6.651], [5.188, 5.956, 0.593], [10.692, 1.592, 5.775], [2.777, 9.548, 7.138], [8.583, 3.37, 3.78], [8.813, 8.762, 0.568], [8.253, 2.871, 6.594], [1.286, 6.579, 4.202], [2.311, 9.852, 3.931], [3.887, 6.066, 2.859], [7.266, 3.374, 9.567], [6.36, 5.718, 4.294], [10.738, 9.146, 5.415], [1.384, 6.857, 7.438], [0.134, 0.054, 7.929], [1.134, 4.336, 5.477], [4.908, 8.152, 4.452], [6.147, 3.443, 1.886], [5.553, 1.477, 7.943], [10.098, 0.223, 0.161], [7.448, 6.047, 2.054], [7.724, 8.628, 3.8], [4.673, 4.192, 8.655], [9.908, 2.27, 9.0], [0.73, 9.091, 9.694], [9.709, 5.197, 0.729], [2.998, 0.011, 9.836], [3.693, 3.131, 3.673], [9.567, 5.525, 8.782], [9.209, 6.507, 5.786], [8.217, 10.699, 5.977], [1.76, 4.402, 2.254], [5.068, 10.626, 5.852], [5.854, 8.789, 1.703]], "Zn": [[0.376, 6.128, 5.871], [0.602, 5.76, 1.47], [1.628, 8.207, 3.427], [7.643, 1.84, 4.698], [0.647, 5.85, 9.009], [8.084, 4.144, 2.061], [9.362, 3.924, 9.943], [5.491, 4.045, 3.685], [3.549, 9.414, 5.302], [3.625, 8.6, 8.578], [1.896, 7.985, 0.008], [3.274, 5.479, 1.029], [9.385, 9.435, 9.508], [6.039, 9.759, 4.338], [4.485, 1.796, 5.125], [10.518, 9.404, 1.376], [2.348, 3.298, 9.799], [5.876, 1.56, 2.034], [5.31, 7.096, 9.832]], "Zr": [[5.706, 6.963, 2.619], [2.532, 4.99, 4.116], [8.239, 6.695, 7.885], [3.743, 0.6, 7.888], [1.007, 0.54, 9.716], [2.753, 2.362, 1.974], [8.771, 8.691, 5.479], [9.36, 1.277, 7.263]]}}, "run_times": ["r²SCAN response to a field in our DFT code, 4 runs (97 to 100 atoms): 26 to 28 s each on one H100."]}